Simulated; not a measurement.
{"formula": "Bi3SbTe6", "space_group": "R-3m", "property": "a dopant's or impurity's charge states, levels and formation energy", "of": {"defect": "interstitial Fe"}, "series": ["Guests between the atoms in Bi3SbTe6 (R-3m)", "Fe between the atoms in different crystals"], "results": {"r²SCAN+rVV10": {"method": {"name": "r²SCAN+rVV10 supercell at one k-point, searched from several starting structures in PBEsol, corrected for its size, and set against HSE06's band edges, with the energies of the states that are stable or nearly so from a larger supercell of 120 atoms at four k-points", "program": "VASP 6.6.1 for the supercells and the alignment of the band edges, and our DFT code for the host's permittivities, gap in HSE06 and competing phases, with our own scripts for the search, the relaxations and the size correction", "known_error": "As it's run here, against 10 measured levels of interstitials (all in Si or Ge), this method was 0.08 eV off on average, or 7% of the gap (18% at worst), where guessing mid-gap is 27% off. Any that it didn't find in the gap (2) count as at its edge. That passed our mark. For impurities of all sorts it missed our pass mark in Ge, since it lacked over a fifth of the levels and it often mistook the change from one guest to another: 29 levels were 24% of the gap off on average, and mostly too high. The tests of the method as it's run here weren't blind: the calculation, and our rules for which values count, were refined after results on those cases had been seen, though nothing was fitted to them. Formation energies were checked only for 8 interstitial 3d metals in Si, and were 0.43 eV (16%) from measured ones on average, and mostly too low.", "formation_energies": "They are VASP's, all lowered by 0.01 eV, which is our DFT code's difference from it on single points at a charge of +1, each with its own elements. That is because VASP's PAW files here are lighter."}, "values": {"host_band_gap_in_HSE06_eV": 0.7, "stable_charges": [3, 2, 1, 0], "further_charges_may_be_stable": true, "transition_levels": [{"charges": "+3/+2", "above_valence_band_eV": 0.09, "below_conduction_band_eV": 0.61}, {"charges": "+2/+1", "above_valence_band_eV": 0.35, "below_conduction_band_eV": 0.35}, {"charges": "+1/0", "above_valence_band_eV": null, "below_conduction_band_eV": null}], "formation_energy_with_fermi_level_at_valence_band_top_eV": {"+3": 0.38, "+2": 0.48, "+1": 0.83, "0": null}, "formation_energy_with_fermi_level_in_mid_gap_eV": 1.17, "growth_for_these_energies": {"favours_the_defect": "most", "chemical_potentials_from_elements_at_0_K_eV": {"Fe": 0.0}, "in_equilibrium_with": ["elemental Fe"]}, "unpaired_electrons": {"+3": 5, "+2": 4, "+1": 3}, "capture_of_a_carrier": {"check_of_the_relaxation_energy": {"method": "r²SCAN+rVV10 in VASP, on its own structures, corrected for each cell's size", "in_the_first_supercell_at_one_k_point_eV": 0.06, "in_120_atoms_with_four_k_points_eV": 0.07}, "charge_before": 2, "captures": "electron", "zero_phonon_line_eV": 0.35, "relaxation_energy_eV": 0.06, "mean_phonon_energy_meV": null, "huang_rhys_factor": null, "classical_barrier_to_nonradiative_capture_eV": null, "emission_peak_if_radiative_eV": 0.29, "emission_width_at_300_K_eV": 0.13}}, "bader_charges": {"method": "Bader's partition of r²SCAN+rVV10's density in our DFT code, on VASP's structures and spins, in units of e. They are usually much smaller than formal charges.", "by_the_cell's_charge": {"+3": {"guest": 0.74, "nearest_neighbours": [{"element": "Te", "count": 4, "mean_charge": -0.45, "in_the_perfect_crystal": -0.4}]}, "+2": {"guest": 0.78, "nearest_neighbours": [{"element": "Sb", "count": 2, "mean_charge": 0.61, "in_the_perfect_crystal": 0.58}, {"element": "Te", "count": 6, "mean_charge": -0.45, "in_the_perfect_crystal": -0.39}]}, "+1": {"guest": 0.58, "nearest_neighbours": [{"element": "Sb", "count": 2, "mean_charge": 0.59, "in_the_perfect_crystal": 0.58}, {"element": "Te", "count": 6, "mean_charge": -0.44, "in_the_perfect_crystal": -0.39}]}}}, "second_code": {"method": "Our DFT code repeated the stable states in r²SCAN+rVV10 as single points on VASP's structures and spins, with its own PAW files and its own energies of the elements. It then searched each for a lower electronic state, with the spin free and the atoms held. The structures, the band edges, any change in a larger supercell and any hydrogen-like estimate are taken from the first calculation, so those aren't checked.", "levels_above_valence_band": {"(+3/+2)": {"VASP_eV": 0.09, "dft_eV": 0.09, "difference_as_percent_of_the_gap": -1.0}, "(+2/+1)": {"VASP_eV": 0.35, "dft_eV": 0.38, "difference_as_percent_of_the_gap": 4.4}}, "formation_energy_from_the_elements_in_mid_gap": {"VASP_eV": 1.19, "dft_eV": 1.18, "difference_as_percent": -0.9}, "search_by_charge": {"+3": "It found no state more than 0.05 eV lower.", "+2": "It found no state more than 0.05 eV lower.", "+1": "It found no state more than 0.05 eV lower."}}}, "HSE06": {"method": {"name": "HSE06 supercell at one k-point, with the atoms relaxed from where r²SCAN+rVV10 left them after a search in PBEsol, and corrected for its size, with r²SCAN+rVV10's changes of energy in a larger supercell of 120 atoms at four k-points", "program": "Our DFT code, after the semilocal runs in VASP 6.6.1, with our own scripts for the search, the relaxations and the size correction", "known_error": "As it's run here, against 9 measured levels of interstitials (all in Si or Ge), this method was 0.13 eV off on average, or 12% of the gap (28% at worst), where guessing mid-gap is 26% off. Any that it didn't find in the gap (2) count as at its edge. That missed our pass mark, since it lacked over a fifth of the levels. It gave no value for 1 more. For impurities of all sorts it missed our pass mark in Ge, since it lacked over a fifth of the levels and it often mistook the change from one guest to another: 30 levels were 24% of the gap off on average, and mostly too high. The tests of the method as it's run here weren't blind: the calculation, and our rules for which values count, were refined after results on those cases had been seen, though nothing was fitted to them."}, "values": {"host_band_gap_eV": 0.72, "stable_charges": [2, 1, 0], "further_charges_may_be_stable": true, "transition_levels": [{"charges": "+2/+1", "above_valence_band_eV": 0.67, "below_conduction_band_eV": 0.05}, {"charges": "+1/0", "above_valence_band_eV": null, "below_conduction_band_eV": null}]}}, "DD-RSH-CAM": {"method": {"name": "DD-RSH-CAM supercell at one k-point, with the atoms relaxed from where r²SCAN+rVV10 left them after a search in PBEsol, and corrected for its size, with r²SCAN+rVV10's changes of energy in a larger supercell of 120 atoms at four k-points", "program": "Our DFT code, after the semilocal runs in VASP 6.6.1, with our own scripts for the search, the relaxations and the size correction", "known_error": "As it's run here, against 9 measured levels of interstitials (all in Si or Ge), this method was 0.23 eV off on average, or 20% of the gap (54% at worst), and mostly too high, where guessing mid-gap is 26% off. Any that it didn't find in the gap (2) count as at its edge. That missed our pass mark, since it lacked over a fifth of the levels. It gave no value for 1 more. For impurities of all sorts it missed our pass mark in Ge, since it lacked over a fifth of the levels and it often mistook the change from one guest to another: 30 levels were 23% of the gap off on average, and mostly too high. The tests of the method as it's run here weren't blind: the calculation, and our rules for which values count, were refined after results on those cases had been seen, though nothing was fitted to them."}, "values": {"stable_charges": null, "transition_levels": null}}}, "agreement": "The functionals r²SCAN+rVV10 and HSE06 agree that this defect can turn positive (a donor level), but not on its charges: in r²SCAN+rVV10 it is stable at a charge of +3, +2, +1 and 0; in HSE06 at +2, +1 and 0. A level counts here however deep it is, and needn't dope the crystal. Further charges may be stable in each. The defect has no settled list of charges in DD-RSH-CAM. The one level that can be compared is (+2/+1): r²SCAN+rVV10 and HSE06 put it 50% and 93% of the way up their gaps, and differ by 43% of the gap. Levels that aren't settled in r²SCAN+rVV10, HSE06 and DD-RSH-CAM are left out of this comparison, and may differ more. These results aren't independent: the hybrids start from r²SCAN+rVV10's structures and spins, or from each other's, and try no other charge, and r²SCAN+rVV10 takes HSE06's band edges.", "formation_energy_from_the_elements_in_mid_gap": {"about": "The guest comes from its element at 0 K, and any atom that it replaces returns to its own, so no compound limits their chemical potentials. The Fermi level is in the middle of HSE06's gap, and each method has its own lowest charge there. The elements have r²SCAN's structures and magnetic orders in each method, but for weak moments and moves worth under 0.05 eV, and any change that r²SCAN found in a larger supercell is added in each. Unless it's noted otherwise, the r²SCAN and rev-vdW-DF2 values are VASP's, shifted by our DFT code's difference from it on single points in r²SCAN. The HSE06 value comes from the same code and supercells as its levels, with no dispersion forces. The rev-vdW-DF2 value comes from single points in VASP on r²SCAN's structures and spins, at each charge within 0.5 eV of the lowest in r²SCAN. HSE06's and rev-vdW-DF2's formation energies haven't been checked against measurements. The charge in mid-gap is +1 in r²SCAN+rVV10, +2 in HSE06, +1 in rev-vdW-DF2. HSE06's value rests on elemental Fe, and a hybrid is poorly suited to a magnetic metal.", "r²SCAN+rVV10": {"program": "VASP, shifted towards our DFT code", "charge": 1, "energy_eV": 1.18}, "HSE06": {"program": "our DFT code", "charge": 2, "energy_eV": 0.26, "by_charge_with_fermi_level_at_valence_band_top_eV": {"+2": -0.46, "+1": 0.2}}, "rev-vdW-DF2": {"program": "VASP, shifted towards our DFT code", "charge": 1, "energy_eV": 1.4}, "agreement": {"on_the_sign": "they agree", "spread_eV": 1.14, "spread_as_percent_of_the_mean_size": 120}}, "explaining_quantities": {"about": "These are for the first supercell, and the charges that came out stable, except those whose energy is only an estimate. Each functional relaxes from the last one's structure, and stops once it's predicted to gain under 8 meV more (16 in r²SCAN, after its first step), so distances may be a few hundredths of an Å off its own minimum, or still the last one's. One k-point can split bonds that should be equal, by as much as 6% for a soft centre in a narrow gap, and so a splitting of that size doesn't show a real distortion. A guest's move off its site may be false too. Orbitals are Kohn–Sham ones at the supercell's one k-point, which misses the band edges, and count from that functional's own valence-band top with no correction for the cell's charge, so they aren't transition levels. The nearest atoms needn't all be bonded.", "host_band_edges_on_r²SCAN+rVV10's_structure_with_the_mean_potentials_aligned": {"r²SCAN+rVV10": {"valence_band_top_eV": 0.0, "conduction_band_bottom_eV": 0.53}, "HSE06": {"valence_band_top_eV": -0.16, "conduction_band_bottom_eV": 0.54}}, "host_static_permittivity_in_r²SCAN_principal_values": [25.4, 127.7, 127.7], "r²SCAN+rVV10": {"moments_and_shares": "within VASP's atomic spheres", "by_charge": {"+3": {"nearest_atoms_Å": {"Te": [2.54, 2.58, 2.59, 2.59]}, "largest_move_of_a_host_atom_Å": 0.3, "the_cell's_moment_μB": 5, "moment_on_the_guest_μB": 3.44, "highest_filled_orbital": {"eV": -0.4, "percent_on_the_guest": 2}, "lowest_empty_orbital": {"eV": 0.24, "percent_on_the_guest": 64}}, "+2": {"nearest_atoms_Å": {"Te": [2.81, 2.81, 2.82, 2.82, 2.84, 2.84], "Sb": [3.39, 3.4]}, "largest_move_of_a_host_atom_Å": 0.22, "the_cell's_moment_μB": 4, "moment_on_the_guest_μB": 3.32, "highest_filled_orbital": {"eV": -0.32, "percent_on_the_guest": 63}, "lowest_empty_orbital": {"eV": 0.32, "percent_on_the_guest": 77}}, "+1": {"nearest_atoms_Å": {"Te": [2.8, 2.8, 2.8, 2.8, 2.81, 2.81], "Sb": [3.37, 3.37]}, "largest_move_of_a_host_atom_Å": 0.19, "the_cell's_moment_μB": 3, "moment_on_the_guest_μB": 2.87, "highest_filled_orbital": {"eV": 0.18, "percent_on_the_guest": 79}, "lowest_empty_orbital": {"eV": 0.89, "percent_on_the_guest": 6}}}}, "HSE06": {"moments_and_shares": "Hirshfeld's and Voronoi's, in our DFT code", "by_charge": {"+2": {"nearest_atoms_Å": {"Te": [2.85, 2.85, 2.85, 2.85, 2.87, 2.87], "Sb": [3.39, 3.4]}, "largest_move_of_a_host_atom_Å": 0.2, "the_cell's_moment_μB": 4, "moment_on_the_guest_μB": 3.53, "highest_filled_orbital": {"eV": -0.35, "percent_on_the_guest": 2}, "lowest_empty_orbital": {"eV": 1.11, "percent_on_the_guest": 26}}, "+1": {"nearest_atoms_Å": {"Te": [2.83, 2.83, 2.83, 2.83, 2.84, 2.84], "Sb": [3.36, 3.36]}, "largest_move_of_a_host_atom_Å": 0.16, "the_cell's_moment_μB": 3, "moment_on_the_guest_μB": 2.88, "highest_filled_orbital": {"eV": -0.01, "percent_on_the_guest": 61}, "lowest_empty_orbital": {"eV": 1.2, "percent_on_the_guest": 3}}}}}, "structure": {"host": {"relaxed_in": "r²SCAN+rVV10", "relaxed_by": "our DFT code", "cell": {"a": 8.738, "c": 31.27}, "sites": [["Bi", "18h", 0.1658, 0.8342, 0.7317], ["Sb", "6c", 0, 0, 0.3973], ["Te", "3a", 0, 0, 0], ["Te", "6c", 0, 0, 0.2124], ["Te", "9e", 0.5, 0, 0], ["Te", "18h", 0.162, 0.838, 0.5479]], "starting_structure": "an ordered model of a disordered alloy, made by putting other elements into a structure from the Materials Project or the Crystallography Open Database and relaxing it with the learned potential PET-OMat"}, "defect_in_r²SCAN+rVV10": {"supercell_vectors_Å": [[-4.369, -2.523, -10.423], [8.738, 5.045, -10.423], [0.0, -15.135, 0.0]], "the_16_nearest_atoms_from_the_guest_by_charge_Å": {"+3": [["Te", -0.01, -0.01, 2.54], ["Te", -2.18, -1.26, -0.58], ["Te", -0.01, 2.52, -0.59], ["Te", 2.18, -1.27, -0.59], ["Bi", 2.26, 1.3, -2.36], ["Bi", -2.26, 1.28, -2.4], ["Bi", -0.02, -2.61, -2.4], ["Te", 0.02, 0.01, -4.35], ["Bi", -2.33, 1.34, 4.11], ["Bi", 0.0, -2.69, 4.11], ["Bi", 2.29, 1.32, 4.15], ["Te", 2.13, 3.79, 2.31], ["Te", -2.15, 3.8, 2.29], ["Te", 4.36, -0.06, 2.3], ["Te", 2.22, -3.77, 2.29], ["Te", -4.38, -0.07, 2.29]], "+2": [["Te", -2.05, 1.19, -1.51], ["Te", 0.0, -2.38, -1.51], ["Te", 0.0, 2.37, 1.51], ["Te", 2.05, -1.19, 1.52], ["Te", 2.07, 1.2, -1.53], ["Te", -2.07, -1.2, 1.54], ["Sb", 0.0, 0.0, -3.39], ["Sb", 0.0, 0.0, 3.4], ["Te", -4.38, 2.53, 1.41], ["Te", 4.38, -2.53, -1.4], ["Te", 0.0, -5.06, 1.41], ["Te", 0.0, 5.06, -1.4], ["Te", -4.4, -2.54, -1.36], ["Te", 4.4, 2.54, 1.37], ["Bi", -2.16, 3.82, -3.19], ["Bi", 2.23, -3.78, -3.19]], "+1": [["Te", -2.04, 1.19, -1.5], ["Te", 0.01, -2.36, -1.5], ["Te", 2.04, -1.19, 1.5], ["Te", -0.01, 2.36, 1.5], ["Te", -2.06, -1.19, 1.51], ["Te", 2.06, 1.19, -1.51], ["Sb", 0.0, 0.0, -3.37], ["Sb", 0.0, 0.0, 3.37], ["Te", 0.01, -5.05, 1.4], ["Te", -0.01, 5.05, -1.4], ["Te", 4.37, -2.53, -1.4], ["Te", -4.37, 2.53, 1.4], ["Te", 4.39, 2.54, 1.37], ["Te", -4.39, -2.53, -1.37], ["Bi", -4.4, -0.05, -3.15], ["Bi", 4.4, 0.05, 3.15]]}}}, "notes": {"on all the methods": ["Charges from +4 to −2 were calculated, in a supercell of 60 atoms whose images lie 11.6 Å apart. There, at one mean-value k-point, away from Γ, VASP relaxed 189 defect structures with PBEsol, and then, with r²SCAN+rVV10, the best at each charge that the defect held. A relaxation stops, often at its first step in the second functional, once it is predicted to gain under 4 meV more in the first or 8 meV in the second (16 after its first step), and that gain is counted. One that runs out of steps may have up to 50 meV left. The size correction (after Kumagai and Oba) uses a static permittivity of 25 to 128 by axis. Of the structures in PBEsol, 108 began from random places, at charges of +3, +2, +1, 0 and −1. An earlier best structure at each such charge was also relaxed further in PBEsol, towards a tolerance of 0.2 meV. Where PBEsol left other forms near the best there, the lowest few were relaxed in r²SCAN+rVV10 too. Last, nine in PBEsol began from the best structure of a nearby charge. That stage, with its finds carried to nearby charges, lowered the first supercell's own state by 0.20 eV at +3, 0.10 eV at 0 and 0.15 eV at −1. Since the first supercell's size can decide between close structures, one more of them, at a charge of +1, was relaxed in r²SCAN+rVV10 in a larger one too. No clearly lower state came of that.", "Only its likeliest places and some random ones were calculated, so a lower one may have been missed.", "A guest that takes a host atom's site, and leaves that atom between the others, can count as this defect too, but the search often misses such forms. The values aren't compared with those of the two as separate defects, which may cost less.", "Every value leaves out spin–orbit coupling, which in r²SCAN+rVV10 narrows the host's gap by 0.46 eV (84%).", "The host was relaxed with its symmetry kept. On a coarser k-mesh that both codes took, VASP's gap with the supercell's PAW files differs from our DFT code's in HSE06 by −0.063 eV (−9.0%), and in DD-RSH-CAM by −0.051 eV (−9.0%). The conduction-band bottom is set by our DFT code's gap, so depths below it from VASP's cells would change by as much against VASP's own.", "DD-RSH-CAM's share of exact exchange comes from the electronic permittivity in r²SCAN, and wasn't made self-consistent. Fitted to the screening in the random-phase approximation on r²SCAN's bands, its inverse range is 1.16 Å⁻¹.", "Spin–orbit coupling closes the host's gap in r²SCAN, or nearly does, and may invert its bands, so that gap's change may understate how far the edges move.", "The search can still miss a lower structure. In 91 settled defects of a random sample, twelve further random starting structures at each charge that they held lowered the least energy at some Fermi level by over 0.1 eV in 11, in r²SCAN's first supercell. The median of those falls was 0.4 eV (17% of the gap), and the largest 1.9 eV. Counting unstable charges too, 27 of 424 states fell by over 0.1 eV. This record's search had one more round than was tested there, and how often that still misses a structure wasn't measured.", "At a charge of +3, 0 and −1, the search's last stage replaced its earlier state, for a gain of under 0.5 eV. That earlier state could still be the lower in a larger supercell or a hybrid.", "To scale any error here, 0.1 eV is 14% of this crystal's gap in HSE06. The tests and other runs of ours that the methods' notes cite mostly used earlier builds of the programs."], "on r²SCAN+rVV10": ["At a charge of −1, HSE06's search found another spin lower, by up to 0.38 eV. That may not have been run or counted in r²SCAN, so its energy there may be too high, and a level wrong or missing.", "Aligned by the mean electrostatic potential, HSE06's valence-band top lies 0.16 eV below r²SCAN+rVV10's, and its conduction-band bottom level with r²SCAN+rVV10's, whose gap is 0.53 eV with the supercell's settings. Unless it is said below, a deep level stays put while those edges move, so its depth changes by that edge's shift.", "With r²SCAN+rVV10, VASP also relaxed the states that are stable or nearly so in a larger supercell, of 120 atoms whose images lie 16.9 Å apart, and corrected them likewise. That changed their energies by −0.03 eV at +3, +0.01 eV at +2, +0.02 eV at +1 and 0.00 eV at 0. In that cell they and the perfect crystal were last relaxed with four k-points in place of one, which by itself changed their energies by up to 0.05 eV. The results include those changes, while the structures and the relaxation that follows a capture are the first cell's. Any other charge takes the change of the nearest one that was repeated. Counting from the valence-band top, the first cell alone gave (+3/+2) at 0.05 eV; (+2/+1) at 0.34 eV; (+1/0) not settled.", "The level (+1/0) isn't given: a further electron may well be held like the one before it, but this method can't show how deeply. It isn't known whether the defect can turn negative.", "At a charge of +2, with four unpaired electrons and 89% of the atoms' spin on one Fe, it has 6 Te at 2.81 to 2.84 Å and 2 Sb at 3.40 Å. At a charge of +1, with three unpaired electrons and 94% of the atoms' spin on one Fe, it has 6 Te at 2.80 Å and 2 Sb at 3.37 Å. At a charge of +3, with five unpaired electrons and 80% of the atoms' spin on one Fe, it has 4 Te at 2.54 to 2.59 Å.", "At a charge of +2 the defect can capture an electron from the conduction-band bottom, which frees 0.35 eV. The atoms then move, by 1.8 amu^½ Å in mass-weighted distance, and give 0.06 eV to phonons, so the emission peaks at 0.29 eV. Of that relaxation, 0.03 eV is the correction for the cell's size, mostly for the ions' polarisation beyond it. The motion and its forces are only those within the cell. They relax too little within the cell for the phonons' energy to be told from noise, but by a classical estimate the band is 0.13 eV wide at half its height at 300 K. As it came, that energy is 11 meV, for a Huang–Rhys factor of 5.6, which is only for information. The two states' parabolas cross 0.33 eV up, which is the classical barrier to capture without light. Any error in HSE06's gap passes into these energies. This isn't the light of a transition within Fe's own d or f shells, which wasn't calculated. With so little relaxation the barrier can't be told from noise either. In our tests of an earlier version of this method in GaN, emission peaks were 0.15 to 0.9 eV too low, or 4 to 26% of its gap.", "Where Fe has a partly filled d or f shell, its levels are less sure, since r²SCAN misplaces such a shell. That near the valence-band top, and at so high a charge, (+3/+2) may not lie in the gap at all, given the error of the correction for the cell's size.", "These further numbers aren't settled. By r²SCAN+rVV10's own states, at +4, +3, +2, +1, 0, −1 and −2, (+1/0) lies 0.16 eV inside the conduction band.", "These numbers aren't settled, and are only for information. With the Fermi level at the valence-band top, the formation energy came out at 1.52 eV or less at a charge of 0. A bound isn't a run's energy, but that of the next charge with a weakly bound carrier added.", "With the Fermi level at the valence-band top, the formation energy is 2.65 eV at a charge of −1 and 3.85 eV at −2. By these runs those charges are never stable, and in a larger cell the defect may not keep them.", "The level (+3/+2) lies inside r²SCAN's own valence band, and would leave the gap if it moved with that edge to HSE06's.", "The chemical potentials rest on energies at 0 K in r²SCAN+rVV10, by our DFT code, of the elements, the host and any competing phases, each relaxed within its symmetry and searched for lower magnetic states in small cells. Those phases were picked from lists of known and predicted crystals by earlier calculations and learned potentials' estimates, so one may have been missed. Unmeasured cells that seem to be only the host with a little of the guest weren't counted.", "Only the nearest neighbours are listed, so longer bonds may be left out."], "on HSE06": ["Our DFT code then relaxed the perfect cell and six of the defect's structures in HSE06, on the same lattice but without dispersion forces. The perfect cell's atoms moved by up to 0.04 Å, which gained 0.05 eV, and the defect's structures were given the same moves beforehand. The valence-band top and the gap of 0.72 eV are HSE06's by our DFT code for the crystal's own cell, whose atoms were relaxed likewise, but on a k-mesh and with its symmetry kept. That widened the gap by 0.02 eV.", "At each structure's end our DFT code searched for a lower electronic state, with the net spin free. The atoms were held in that search, so it can miss a state that is lower only once they have moved. At a charge of −1 the state that counts is that search's, with three unpaired electrons, and lies 0.38 eV below the state with one unpaired electron from which the search began, which is part of its gain on relaxing. At a charge of −2 the state that counts is that search's, with opposed moments and no net spin, and lies 0.70 eV below the state with no net spin from which the search began, which is part of its gain on relaxing.", "With r²SCAN+rVV10, VASP also relaxed the states that are stable or nearly so in a larger supercell, of 120 atoms whose images lie 16.9 Å apart, and corrected them likewise. That changed their energies by −0.03 eV at +3, +0.01 eV at +2, +0.02 eV at +1 and 0.00 eV at 0. In that cell they and the perfect crystal were last relaxed with four k-points in place of one, which by itself changed their energies by up to 0.05 eV. HSE06 wasn't run in that cell, and its energies at those charges are given the same changes. Any other charge takes the change of the nearest one that was repeated.", "As the Fermi level rises through the gap, the defect's charge goes from +2 to +1, then 0. (+2/+1) lies 0.67 eV above the valence-band top and 0.05 eV below the conduction-band bottom. (+1/0) isn't settled: at a charge of 0, a further electron may well be held like the one before it, but this method can't show by how much. It isn't known whether the defect can turn negative.", "Counting from the valence-band top, the study from r²SCAN+rVV10's energies, in HSE06's gap of 0.70 eV on r²SCAN's structure, has (+3/+2) at 0.09 eV; (+2/+1) at 0.35 eV; (+1/0) not settled.", "At a charge of +2, with four unpaired electrons and 88% of the atoms' spin on one Fe, it has 6 Te at 2.85 Å and 2 Sb at 3.40 Å. At a charge of +1, with three unpaired electrons and 94% of the atoms' spin on one Fe, it has 6 Te at 2.83 Å and 2 Sb at 3.36 Å.", "The defect's own relaxation in HSE06 gained 0.04 eV at +3, 0.02 eV at +2, 0.02 eV at +1, 0.19 eV at 0, 0.57 eV at −1 and 0.75 eV at −2.", "Where Fe has a partly filled d or f shell, its levels are less sure, since its starting structures and spins come from semilocal functionals, and a hybrid too can misplace such a shell.", "These further numbers aren't settled. By HSE06's own states, at +3, +2, +1, 0, −1 and −2, (+1/0) lies 0.42 eV inside the conduction band. The energy of so spread an electron depends on the cell. At its one k-point, the perfect crystal's lowest empty level lies 0.51 eV above the conduction-band bottom, and the electron gains up to 0.06 eV by exchange with itself.", "Only the nearest neighbours are listed, so longer bonds may be left out."], "on DD-RSH-CAM": ["Our DFT code then relaxed the perfect cell and six of the defect's structures in DD-RSH-CAM, on the same lattice but without dispersion forces. The perfect cell's atoms moved by up to 0.02 Å, which gained 0.01 eV, and the defect's structures were given the same moves beforehand. The valence-band top and the gap of 0.56 eV are DD-RSH-CAM's by our DFT code for the crystal's own cell, whose atoms were relaxed likewise, but on a k-mesh and with its symmetry kept. That hardly changed the gap. DD-RSH-CAM's share of exact exchange falls from 100% at short range to 4% at long range, which is the inverse of the crystal's electronic permittivity, and is half way between at 0.4 Å.", "At each structure's end our DFT code searched for a lower electronic state, with the net spin free. The atoms were held in that search, so it can miss a state that is lower only once they have moved. At a charge of +1 the state that counts is that search's, with five unpaired electrons, and lies 0.04 eV below the state with three unpaired electrons from which the search began, which is part of its gain on relaxing.", "With r²SCAN+rVV10, VASP also relaxed the states that are stable or nearly so in a larger supercell, of 120 atoms whose images lie 16.9 Å apart, and corrected them likewise. That changed their energies by −0.03 eV at +3, +0.01 eV at +2, +0.02 eV at +1 and 0.00 eV at 0. In that cell they and the perfect crystal were last relaxed with four k-points in place of one, which by itself changed their energies by up to 0.05 eV. DD-RSH-CAM wasn't run in that cell, and its energies at those charges are given the same changes. Any other charge takes the change of the nearest one that was repeated.", "Its levels in DD-RSH-CAM aren't settled, since not every run finished soundly.", "Counting from the valence-band top, the study from r²SCAN+rVV10's energies, in HSE06's gap of 0.7 eV, has (+3/+2) at 0.09 eV; (+2/+1) at 0.35 eV; (+1/0) not settled. That puts (+3/+2) 0.61 eV and (+2/+1) 0.35 eV below HSE06's conduction-band bottom.", "These further numbers aren't settled. A state at a charge of −2 isn't counted, since our DFT code's search led to an electronic state 2.70 eV lower, for which there is no sound result. If it is counted, then by DD-RSH-CAM's own states, at +3, +1, 0 and −2, (+3/+1) lies 0.01 eV above the valence-band top, and the uncounted state at a charge of −2 misses being stable by 4.74 eV. The energy of so spread an electron depends on the cell. At its one k-point, the perfect crystal's lowest empty level lies 0.51 eV above the conduction-band bottom, and the electron gains up to 0.06 eV by exchange with itself."]}, "run_times": ["HSE06 single point, with a search for lower states, in our DFT code (60 atoms): 1,397 s on 8 vCPUs (Intel Xeon).", "HSE06 relaxation, with a search for lower states, in our DFT code, 8 runs (60 to 61 atoms): 685 to 8,612 s each on 8 vCPUs (AMD EPYC, Intel Xeon).", "HSE06 band edges of the host in our DFT code, 2 runs (20 atoms): 40 to 101 s each on 16 vCPUs (AMD EPYC, Intel Xeon).", "HSE06 relaxation of the host's own cell in our DFT code (20 atoms): 63 s on 8 vCPUs (AMD EPYC).", "DD-RSH-CAM single point, with a search for lower states, in our DFT code (60 atoms): 1,449 s on 8 vCPUs (Intel Xeon).", "DD-RSH-CAM relaxation, with a search for lower states, in our DFT code, 5 runs (60 to 61 atoms): 673 to 28,235 s each on 8 vCPUs (AMD EPYC, Intel Xeon).", "DD-RSH-CAM band edges of the host in our DFT code, 2 runs (20 atoms): 139 to 230 s each on 16 vCPUs (Intel Xeon).", "DD-RSH-CAM relaxation of the host's own cell in our DFT code (20 atoms): 223 s on 8 vCPUs (Intel Xeon).", "DD-RSH-CAM relaxation, with a search for lower states, in our DFT code, which ended unfinished, 2 runs: 21,604 to 21,927 s each on 8 vCPUs (Intel Xeon).", "HSE06 single point of a reference in our DFT code (1 atoms): 43 s on 8 vCPUs (AMD EPYC).", "r²SCAN+rVV10 single point, with a search for lower states, in our DFT code, 4 runs (60 to 61 atoms): 146 to 1,614 s each on 8 vCPUs (AMD EPYC).", "r²SCAN+rVV10 single point of a reference in our DFT code (1 atoms): 4 s on 8 vCPUs (AMD EPYC)."]}